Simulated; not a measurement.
{"formula": "KSb4F13", "space_group": "I-4", "property": "Bader charges", "method": {"name": "r²SCAN, with Bader's analysis of the density", "program": "our DFT code", "known_error": "In our tests on over 100 crystals, our DFT code's and VASP's mean charges of an element differed by 0.01 e in the median, and by about 0.3 e at most, in perchlorates, where our DFT code's match a calculation with all the electrons."}, "notes": ["A Bader charge is not an oxidation state: in a salt it's usually smaller, and in an alloy it also counts how the atoms share the space.", "Our own script averages the atoms' charges, and gives any maximum of the density on a bond between two like atoms of a non-metal or metalloid to those atoms.", "The values leave out spin–orbit coupling.", "The remaining notes are on the crystal's structure and ground state.", "The gap of a halide in r²SCAN is typically 25 to 35% too narrow, by our tests."], "structure": {"cell": {"a": 9.551, "c": 6.371}, "sites": [["K", "2a", 0, 0, 0], ["Sb", "8g", 0.0241, 0.2979, 0.497], ["F", "2c", 0, 0.5, 0.25], ["F", "8g", 0.0709, 0.8501, 0.6633], ["F", "8g", 0.0846, 0.3675, 0.9032], ["F", "8g", 0.0959, 0.7701, 0.2713]], "relaxed_in": "r²SCAN", "starting_structure": "a calculated one from the Materials Project"}, "values": {"mean_charges_e": {"K": 0.93, "Sb": 2.25, "F": -0.76}, "mean_basin_volumes_Å3": {"K": 20.6, "Sb": 17.8, "F": 15.1}}, "ground_state": {"method": "r²SCAN", "program": "our DFT code", "energy_above_hull_meV_per_atom": 0, "magnetic_order": "none"}, "run_times": {"this_property": ["Our DFT code, r²SCAN single point with Bader charges (18 atoms, 160 k-points): 31 s on 4 vCPUs (AMD EPYC)."]}}